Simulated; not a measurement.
{"formula": "BaSr(SO3)2", "space_group": "C2/c", "property": "band gap under pressure", "method": {"name": "r²SCAN, from cells of slightly less and more volume with the shape and atoms relaxed, at 0 K", "program": "dft", "known_error": "In our tests of r²SCAN on nine mostly stiff crystals without moments, the gap's dE/d ln V was on average 1.0 eV from the measured one and its dE/dP 7 meV per GPa, though a soft crystal's error per GPa can be many times that."}, "notes": ["The remaining notes are on the crystal's structure and ground state.", "The gap in r²SCAN is typically 20 to 30% too narrow, by our tests."], "caution": "Some of these results are doubtful; see the notes after them.", "values": {"gap_slope_with_pressure_meV_per_GPa": -8.6, "gap_slope_with_log_volume_eV": 0.38, "least_direct_gap_slope_with_log_volume_eV": 0.28, "hydrostatic_bulk_modulus_GPa": 44.9}, "structure": {"cell": {"a": 8.63, "b": 10.676, "c": 7.263, "beta": 108.18}, "sites": [["Ba", "4e", 0, 0.1485, 0.25], ["Sr", "4e", 0, 0.5678, 0.25], ["S", "8f", 0.2079, 0.1349, 0.7883], ["O", "8f", 0.1063, 0.3725, 0.1031], ["O", "8f", 0.186, 0.0361, 0.6285], ["O", "8f", 0.1852, 0.2614, 0.685]], "relaxed_in": "r²SCAN", "starting_structure": "a calculated one from the Alexandria database"}, "ground_state": {"method": "r²SCAN", "program": "dft", "energy_above_hull_meV_per_atom": 121, "band_gap_eV": 4.92, "magnetic_order": "none"}, "notes_on_the_results": {"notes": ["With 2% less and more volume (steps of 0.02 in ln V), and the shape and atoms relaxed, the pressure changes by +0.93 and −0.86 GPa, which is a bulk modulus of 44.9 GPa. Each 1% of volume changes a by 0.45%, b by 0.10% and c by 0.62%, and the angles too.", "The r²SCAN gap changes by −9 meV when squeezed and by +7 meV when stretched, so dE/d ln V is 0.38 eV and dE/dP is −8.6 meV per GPa.", "The least direct gap changes by −6 meV when squeezed and by +5 meV when stretched, so its dE/d ln V is 0.28 eV and its dE/dP is −6.1 meV per GPa.", "A slope of under 1 eV in the volume is within the method's error, so even its sign is unsure."]}, "run_times": {"this_property": ["r²SCAN relaxation in a fixed cell, 7 runs (20 atoms, 128 k-points): from 11 s to 49 s (both of those: 4 steps) on 16 vCPUs, summing to 2.7 min.", "r²SCAN single point with band energies, 3 runs (20 atoms, 36 k-points, bands at 56 k-points): 6 to 16 s each on 16 vCPUs, summing to 34 s.", "Together these used 52 vCPU-minutes."]}}